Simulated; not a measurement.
{"formula": "Cs2PoBr6", "space_group": "Fm-3m", "property": "Seebeck coefficient against doping and temperature", "of": {"carriers": "electrons"}, "method": {"name": "Boltzmann equation at a constant relaxation time, on HSE06's bands with spin–orbit coupling, as our own script fitted them to its levels and r²SCAN's", "program": "The DFT code and BoltzTraP2 26.3.1", "known_error": "In our only tests with gaps over 1 eV in r²SCAN, on three oxides and TiCoSb, whose gaps reach 2.2 eV, it fell short of all 14 measured coefficients, typically by a third."}, "notes": ["BoltzTraP2 interpolated the bands from 59 k-points that symmetry leaves distinct, and misses further points near the edges by about 2 meV.", "Each mass is that of one parabolic band with as many electrons and the same conductivity or Seebeck coefficient.", "While one sign of carrier conducts, the coefficient depends on how the relaxation time changes with energy, and not on its length. The second set of values has scattering in proportion to the density of states, which in doped crystals missed measurements by more, nearly always falling short, and sometimes had the wrong sign.", "The highest power factor is sought among the dopings of 10¹⁷ to 10²¹ per cm³ that give the coefficient the carriers' own sign, and leave the Fermi level within 0.5 eV of the gap.", "Doping only moves the Fermi level in the static crystal's bands, which is crude at 10²¹ per cm³. Phonon drag and polarons are left out, and whether the crystal can be so doped or so heated isn't calculated.", "The remaining notes are on the crystal's structure and ground state.", "Nearly all the compounds of Po from which the hull is built are copies of like elements' compounds, so a missing competing phase is likelier than usual.", "Without spin–orbit coupling, the gap in r²SCAN+rVV10 of a compound of Pb, Bi or Po can be far wider than the real one, as it is in PbTe and Bi₂Te₃.", "With spin–orbit coupling a gap in r²SCAN+rVV10 is usually too narrow, so it needn't be nearer the real one than the gap without."], "structure": {"cell": {"a": 10.953}, "sites": [["Cs", "8c", 0.25, 0.25, 0.25], ["Po", "4a", 0, 0, 0], ["Br", "24e", 0.2526, 0, 0]], "relaxed_in": "r²SCAN+rVV10", "starting_structure": "a calculated one from the Materials Cloud three-dimensional crystals database, as copied in the data set Massive Atomic Diversity"}, "values": {"net_doping_per_cm3": [1e+18, 1e+19, 1e+20, 1e+21], "seebeck_coefficient_microvolt_per_K": {"300 K": [-555, -362, -202, -71], "600 K": [-678, -481, -287, -101], "900 K": [-712, -513, -315, -113]}, "seebeck_coefficient_with_scattering_by_density_of_states_microvolt_per_K": {"300 K": [-442, -248, -83, -43], "600 K": [-574, -377, -190, -59], "900 K": [-641, -443, -249, -76]}, "conductivity_over_relaxation_time_1e18_per_ohm_m_s": {"300 K": [0.021, 0.21, 1.9, 15], "600 K": [0.016, 0.16, 1.5, 12], "900 K": [0.012, 0.12, 1.2, 9.5]}, "fermi_level_above_the_conduction_band_bottom_eV": {"300 K": [-0.09, -0.03, 0.04, 0.15], "600 K": [-0.27, -0.15, -0.02, 0.13], "900 K": [-0.47, -0.29, -0.11, 0.11]}, "conductivity_mass_in_electron_masses": {"300 K": [1.3, 1.4, 1.5, 1.9], "600 K": [1.8, 1.8, 1.9, 2.3], "900 K": [2.3, 2.3, 2.4, 3.0]}, "seebeck_mass_in_electron_masses": {"300 K": [1.6, 1.7, 2.1, 2.4], "600 K": [2.1, 2.1, 2.1, 1.8], "900 K": [1.8, 1.8, 1.8, 1.4]}, "highest_power_factor_over_relaxation_time_1e10_W_per_m_K2_s": {"300 K": 12, "600 K": 17, "900 K": 17}, "doping_at_that_power_factor_per_cm3": {"300 K": 4e+20, "600 K": 4e+20, "900 K": 4e+20}, "seebeck_coefficient_at_that_power_factor_microvolt_per_K": {"300 K": -128, "600 K": -177, "900 K": -193}, "gap_of_these_bands_eV": 2.35}, "ground_state": {"method": "r²SCAN+rVV10", "program": "dft", "energy_above_hull_meV_per_atom": 0, "magnetic_order": "none"}, "notes_on_the_results": {"notes": ["The bands are r²SCAN's, corrected by a fit to HSE06's own levels at 39 k-points. Near the edges the fit misses a point that is left out of it by about 7 meV, on average.", "The bands have a gap of 2.35 eV, against a gap of 2.00 eV in r²SCAN with spin–orbit coupling.", "Within 0.3 eV of their bottom, the conduction bands have minima at Γ (one valley) and at L (4 valleys, 0.09 eV higher). Valleys with a barrier of under 15 meV between them count as one."]}, "run_times": {"this_property": ["r²SCAN single point, 2 runs (9 atoms): 5 s (3×3×3 k-mesh) and 5 s (5×5×5 k-mesh) on 4 vCPUs (AMD EPYC).", "r²SCAN single point with band energies, 2 runs (9 atoms, 3×3×3 k-mesh): 6 s (bands at 13 k-points) and 7 s (bands at 22 k-points) on 4 vCPUs (AMD EPYC).", "r²SCAN+SOC single point with band energies, 3 runs (9 atoms, 3×3×3 k-mesh): from 12 s (bands at 10 k-points) to 43 s (bands at 16 k-points) on 16 vCPUs, summing to 97 s.", "r²SCAN+SOC single point with band energies, 2 runs (9 atoms, 3×3×3 k-mesh): 42 s (bands at 3 k-points) and 61 s (bands at 7 k-points) on 4 vCPUs (Intel Xeon).", "Gaussian-process model of a hybrid's correction to the bands, 3 runs: 1 to 2 s each on 4 vCPUs (Intel Xeon), summing to 4 s.", "HSE06+SOC single point with band energies, 2 runs (9 atoms, 16 k-points, light settings): 6.4 min (bands at 16 k-points) and 15 min (bands at 20 k-points) on 16 vCPUs.", "BoltzTraP2, band interpolation and Boltzmann transport (9 atoms, 9 bands, 59 irreducible k-points): 5 s on 4 vCPUs (Intel Xeon).", "BoltzTraP2, band interpolation and search for valleys (9 atoms, 9 bands, 59 irreducible k-points): 2 s on 4 vCPUs (Intel Xeon).", "Together these used 6.3 vCPU-hours."]}}